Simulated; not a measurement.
{"material": "amorphous Si₇₆Al₁₃B₁₁ oxynitride with 44% N", "family": "silicate glasses and oxynitrides", "design": {"base": "Si", "second": "Al", "second_percent": 13, "third": "B", "third_percent": 11, "fourth": null, "fourth_percent": 0, "nitrogen": 44}, "nominal_atomic_percent": {"Al": 5.12, "B": 4.33, "N": 26.68, "O": 33.96, "Si": 29.91}, "method": "One cell of this glass, which learned potentials quenched from the melt and DFT then relaxed. One cell's values scatter about the glass's. Springs kept the hot anions from pairing. So fast a quench leaves more disorder than a real glass has, and the composition may really crystallise or unmix. VASP then calculated the cells in r²SCAN+rVV10 at one k-point, without spin. A cell counts as relaxed if no force is over 0.15 eV/Å. A learned potential proposes how the ions follow a strain or a field, and directions in which it slides are pinned. That can leave one cell's modulus a fifth too high. The moduli are Voigt's averages, an upper bound. Neighbours are counted within 1.32 times the cation's usual distance to its three nearest anions, and their means are over the cations. The mean bond length averages each kind of bond's median. The formation energy is from the elements' crystals and molecules, whose runs had their own cutoff and k-meshes, with no correction. The electrons' responses are plain r²SCAN's. The spectrum is of independent electrons on a finer mesh, with the empty bands raised by HSE06's shift. Tauc's line is fitted where α is 30,000 to 200,000 per cm, and no gap is given where it ends well below the cells' lowest transitions. The index is at 633 nm, from ε∞ in a finite field, with that spectrum's dispersion.", "check_against_measurements": {"summary": "Against measurements on dense films and bulk glasses of oxides and oxynitrides, this method's mean error, and its root-mean-square error in a change, were: density 1% low and 5% (45 cases); Young's modulus 18% low and 21% (29 cases); index 1% high and 3% (34 cases); dielectric constant κ 3% low and 37% (76 cases); Tauc gap 13% low and 23% (31 cases, and 1 with no value). Over amorphous materials of all sorts, they were 1% high and 2% for 50 bond lengths, and 1% high and 13% for 53 coordination numbers. No formation energy or thermal conductivity was compared.", "properties": {"density": {"bar": "met", "least_change_taken_as_resolved": "12%"}, "Young's modulus": {"bar": "missed, with an error in a change of 21% (23% among films), against a bar of 11% and 64% for predicting no change", "least_change_taken_as_resolved": "26%"}, "refractive index": {"bar": "missed, with an error in a change of 4.1% among films, against a bar of 3.5% and 19% for predicting no change", "least_change_taken_as_resolved": "7%"}, "dielectric constant κ": {"bar": "missed, with an error in a change of 37% (45% among films), against a bar of 15% and 90% for predicting no change", "least_change_taken_as_resolved": "57%"}, "Tauc gap": {"bar": "missed, with an error in a change of 23%, against a bar of 9% and 39% for predicting no change", "least_change_taken_as_resolved": "26%"}, "mean bond length": {"bar": "missed, with an error in a change of 2.7% among films, against a bar of 2% and 22% for predicting no change", "least_change_taken_as_resolved": "4%"}, "mean coordination number": {"bar": "missed, with an error in a change of 13% (15% among films), against a bar of 10% and 69% for predicting no change", "least_change_taken_as_resolved": "17%"}}}, "caution": "Some of these results are doubtful; see the notes after them.", "atoms_in_the_cell": {"Al": 5, "B": 4, "N": 27, "O": 35, "Si": 31}, "density_g_per_cm3": 2.58, "youngs_modulus_gpa": 126.544, "mean_coordination": 3.9, "mean_bond_length_angstrom": 1.684, "formation_energy_ev_per_atom": -2.007, "static_dielectric_constant": 5.641, "refractive_index": 1.713, "tauc_gap_ev": 5.471, "bulk_modulus_gpa": 87.797, "shear_modulus_gpa": 50.225, "electronic_dielectric_constant": 2.877, "hse06_gap_between_levels_at_gamma_ev": 4.181, "failures": [], "structure_from_the_learned_potential": {"cubic_cell_side_angstrom": 10.876, "positions_angstrom": {"Al": [[7.714, 3.794, 0.658], [7.487, 10.063, 2.957], [1.467, 8.001, 0.083], [10.846, 9.693, 9.176], [8.871, 7.748, 3.354]], "B": [[8.56, 7.094, 7.45], [0.659, 1.727, 2.946], [9.956, 3.351, 9.817], [2.117, 0.151, 10.005]], "N": [[5.888, 10.359, 3.904], [7.743, 8.245, 7.852], [4.481, 10.138, 1.494], [1.737, 1.369, 10.687], [0.927, 0.364, 2.444], [3.0, 0.087, 8.847], [9.512, 6.822, 8.54], [8.072, 3.407, 2.385], [0.41, 6.42, 10.678], [7.368, 10.35, 1.176], [3.986, 3.036, 4.602], [2.113, 0.87, 6.126], [10.782, 0.14, 7.799], [8.511, 5.939, 3.67], [10.677, 5.033, 5.518], [1.441, 5.625, 7.922], [1.269, 9.96, 10.655], [0.364, 3.66, 10.293], [2.308, 2.782, 8.401], [10.487, 10.793, 4.851], [5.191, 7.417, 1.42], [1.236, 2.438, 4.072], [2.721, 7.797, 1.436], [9.418, 9.429, 2.494], [9.301, 9.115, 10.212], [7.096, 5.408, 1.286], [5.567, 0.315, 10.044]], "O": [[9.934, 0.44, 0.469], [4.256, 4.237, 7.147], [1.045, 9.114, 6.297], [4.322, 1.68, 6.99], [7.226, 8.351, 3.552], [6.003, 8.346, 5.832], [5.176, 9.421, 7.981], [4.801, 2.883, 10.028], [4.031, 8.85, 10.125], [10.039, 7.558, 4.839], [5.58, 1.3, 1.997], [1.708, 6.886, 5.344], [6.356, 2.566, 5.861], [0.965, 8.148, 9.008], [5.98, 4.695, 3.76], [9.138, 4.31, 10.52], [9.673, 3.21, 4.299], [9.559, 2.446, 8.926], [0.978, 8.79, 3.572], [10.645, 2.348, 2.106], [0.049, 2.607, 6.64], [5.071, 5.421, 10.517], [2.759, 4.09, 10.793], [7.193, 2.375, 10.749], [7.13, 7.31, 10.31], [6.664, 2.018, 8.261], [6.9, 10.724, 6.673], [8.358, 6.313, 6.359], [4.542, 3.699, 1.758], [4.382, 7.949, 3.817], [10.46, 4.814, 1.969], [3.365, 0.647, 3.675], [2.065, 4.236, 6.004], [8.664, 1.618, 6.659], [3.564, 5.551, 3.156]], "Si": [[0.62, 10.728, 6.184], [5.849, 0.13, 0.836], [9.672, 3.497, 2.713], [6.136, 6.439, 0.426], [2.701, 1.749, 4.667], [4.357, 4.056, 0.176], [2.638, 4.234, 7.57], [10.87, 10.137, 3.391], [4.485, 4.179, 3.331], [7.366, 4.905, 2.886], [0.14, 3.316, 5.194], [1.205, 5.621, 6.202], [9.344, 5.97, 5.125], [9.986, 1.65, 7.559], [0.664, 0.415, 0.774], [8.963, 10.02, 0.757], [4.811, 3.002, 6.136], [7.094, 1.454, 6.824], [2.863, 1.301, 7.613], [8.377, 7.921, 9.448], [3.87, 7.022, 2.534], [6.511, 9.202, 7.105], [6.069, 1.924, 9.721], [10.687, 4.968, 0.38], [4.115, 8.643, 0.856], [0.337, 6.615, 8.946], [4.478, 10.135, 9.219], [0.771, 8.161, 5.029], [5.738, 8.704, 4.293], [4.713, 0.221, 2.919], [1.863, 2.944, 10.049]]}}, "structure_relaxed_by_dft": {"cubic_cell_side_angstrom": 10.855, "positions_angstrom": {"Al": [[7.692, 3.777, 0.657], [7.47, 10.018, 2.954], [1.455, 7.993, 0.084], [10.827, 9.669, 9.164], [8.856, 7.723, 3.344]], "B": [[8.544, 7.079, 7.431], [0.654, 1.732, 2.947], [9.931, 3.344, 9.794], [2.116, 0.158, 9.997]], "N": [[5.874, 10.319, 3.891], [7.742, 8.245, 7.835], [4.461, 10.128, 1.484], [1.742, 1.379, 10.68], [0.906, 0.37, 2.45], [2.99, 0.087, 8.835], [9.503, 6.813, 8.521], [8.054, 3.397, 2.386], [0.414, 6.414, 10.661], [7.352, 10.336, 1.175], [3.979, 3.02, 4.584], [2.114, 0.857, 6.124], [10.769, 0.136, 7.801], [8.498, 5.92, 3.66], [10.648, 5.021, 5.531], [1.471, 5.62, 7.903], [1.261, 9.944, 10.651], [0.362, 3.666, 10.255], [2.319, 2.784, 8.386], [10.464, 10.751, 4.865], [5.162, 7.396, 1.422], [1.231, 2.428, 4.079], [2.695, 7.787, 1.443], [9.398, 9.409, 2.493], [9.294, 9.097, 10.2], [7.069, 5.393, 1.279], [5.554, 0.312, 10.015]], "O": [[9.907, 0.458, 0.461], [4.266, 4.238, 7.121], [1.057, 9.08, 6.297], [4.327, 1.677, 6.967], [7.207, 8.304, 3.525], [6.017, 8.311, 5.818], [5.164, 9.401, 7.956], [4.793, 2.885, 9.992], [4.018, 8.825, 10.108], [10.022, 7.539, 4.828], [5.563, 1.304, 2.001], [1.712, 6.859, 5.306], [6.359, 2.573, 5.83], [0.973, 8.138, 8.995], [5.955, 4.7, 3.755], [9.114, 4.303, 10.511], [9.658, 3.209, 4.299], [9.523, 2.431, 8.917], [0.986, 8.778, 3.565], [10.642, 2.37, 2.093], [0.06, 2.601, 6.647], [5.058, 5.425, 10.473], [2.752, 4.1, 10.768], [7.174, 2.353, 10.734], [7.111, 7.311, 10.286], [6.658, 2.021, 8.231], [6.886, 10.705, 6.649], [8.326, 6.295, 6.347], [4.541, 3.701, 1.742], [4.364, 7.913, 3.825], [10.445, 4.821, 1.972], [3.35, 0.629, 3.672], [2.06, 4.214, 5.983], [8.659, 1.618, 6.635], [3.528, 5.527, 3.146]], "Si": [[0.63, 10.694, 6.189], [5.834, 0.14, 0.831], [9.654, 3.502, 2.711], [6.118, 6.435, 0.424], [2.693, 1.732, 4.667], [4.351, 4.061, 0.162], [2.646, 4.235, 7.553], [10.847, 10.117, 3.395], [4.465, 4.165, 3.321], [7.343, 4.894, 2.878], [0.148, 3.309, 5.198], [1.212, 5.609, 6.181], [9.317, 5.952, 5.119], [9.97, 1.642, 7.554], [0.658, 0.431, 0.779], [8.943, 10.011, 0.755], [4.809, 3.001, 6.112], [7.09, 1.456, 6.792], [2.866, 1.298, 7.6], [8.366, 7.912, 9.43], [3.836, 7.003, 2.534], [6.503, 9.181, 7.088], [6.057, 1.917, 9.688], [10.666, 4.964, 0.38], [4.088, 8.627, 0.861], [0.348, 6.601, 8.928], [4.46, 10.107, 9.195], [0.775, 8.143, 5.019], [5.726, 8.668, 4.285], [4.7, 0.211, 2.917], [1.861, 2.947, 10.029]]}}, "notes_on_the_results": {"known_limit": "Over the 6 cells of amorphous Si₇₆Al₁₃B₁₁ oxynitride with 44% N, 3 of the 26 B atoms have only two neighbours. The learned potential's fast quench often leaves such atoms, so boron's coordination here, and the properties that depend on it, needn't be a real glass's."}, "run_times": ["melt and quench on the learned potential PET-MAD-S 1.6 (with VASP's single points, to correct its pressure), 6 runs (99 to 104 atoms): 5,018 to 7,805 s each on 4 vCPUs (AMD EPYC).", "r²SCAN+rVV10 relaxation in VASP, 6 runs (99 to 104 atoms): 174 to 353 s each on 16 vCPUs (AMD EPYC, Intel Xeon).", "r²SCAN response to a field in VASP, 4 runs (99 to 104 atoms): 686 to 1,153 s each on 16 vCPUs (AMD EPYC, Intel Xeon).", "r²SCAN+rVV10 force constants in VASP, 4 runs (99 to 104 atoms): 486 to 835 s each on 16 vCPUs (AMD EPYC).", "r²SCAN+rVV10 elastic constants in VASP, 6 runs (99 to 104 atoms): 462 to 997 s each on 16 vCPUs (AMD EPYC, Intel Xeon).", "HSE06 levels in VASP, 4 runs (99 to 104 atoms): 95 to 146 s each on 16 vCPUs (AMD EPYC).", "r²SCAN optical spectrum in VASP, 4 runs (99 to 104 atoms): 381 to 665 s each on 16 vCPUs (AMD EPYC, Intel Xeon)."]}